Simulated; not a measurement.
{"formula": "RuRh5Al6", "space_group": "Immm", "property": "optical response and colour of a metal", "method": {"name": "r²SCAN", "program": "dft", "known_error": "In our tests on 21 metals, its reflectance near 633 nm missed the measured one by 4 percentage points in the median, but by 19 to 28 in copper, TiN and AuAl₂, and in an earlier test by 38 in VN."}, "notes": ["The spectrum is that of independent particles, without local fields or spin–orbit coupling. The free electrons' damping isn't calculated, but taken as 0.1 eV. The transitions between bands are smeared by 0.1 eV, and their lifetimes, which would smooth peaks and dips, are left out.", "A reflectance is a flat surface's at normal incidence, and the colour is that of its mirror reflection in daylight. They and ε are means over polarisations. The film is free-standing and has that mean ε, and the sunlight is AM1.5G. The sphere is far smaller than the wavelength, and a value for a range is a mean over photon energy.", "The lowest plasmon is taken as the first energy at which ε₁ rises through zero with an ε₂ under 2, or under 5 if that zero is sharp. The strongest peak of energy loss can lie far higher. Over 8 eV ε₁ often grazes zero, so the plasmon can be many eV wide, and another zero could have counted. Its energy hasn't been tested against measurement."], "values": {"unscreened_plasma_energy_of_free_electrons_eV": 4.4, "least_unscreened_plasma_energy_over_polarisations_eV": 4.33, "polarisation_of_plasmon_and_onset": "none, as they are those of the mean ε", "lowest_plasmon_eV": 19.96, "interband_onset_eV": null, "reflectance_percent": {"450 nm": 46, "550 nm": 48, "633 nm": 49, "650 nm": 49}, "permittivity_at_633_nm": {"ε1": 2.4, "ε2": 17}, "interband_ε2": {"0.5 eV": 16, "0.75 eV": 18, "1 eV": 21, "1.25 eV": 23, "1.5 eV": 21, "2 eV": 17, "3 eV": 12, "5 eV": 5.1}, "colour_CIELAB": {"L*": 75, "a*": 0, "b*": 3, "C*": 3}, "sunlight_absorbed_by_an_opaque_piece_percent": 48, "daylight_through_a_10_nm_film_percent": 28, "width_of_hyperbolic_range_eV": 0.0, "absorption_of_a_small_sphere_in_water_um2_per_um3": {"400 to 700 nm": 16, "700 to 1350 nm": 6.1}, "mean_interband_ε2_from_800_to_2500_nm": 20}, "structure": {"cell": {"a": 4.206, "b": 5.958, "c": 12.613}, "sites": [["Ru", "2a", 0, 0, 0], ["Rh", "2d", 0.5, 0, 0.5], ["Rh", "4i", 0, 0, 0.3333], ["Rh", "4j", 0.5, 0, 0.1692], ["Al", "4h", 0, 0.2536, 0.5], ["Al", "8l", 0, 0.2481, 0.1652]], "relaxed_in": "r²SCAN", "starting_structure": "a guess, made by putting other elements into another crystal's structure, and relaxing or resizing it with learned potentials"}, "ground_state": {"method": "r²SCAN", "program": "dft", "energy_above_hull_meV_per_atom": 0, "magnetic_order": "none"}, "notes_on_the_results": {"notes": ["The free electrons' plasma energy is 4.40 eV (4.5 along a, 4.4 along b and 4.3 along c). The mean ε₁ first rises through zero at 0.90 eV, but with an ε₂ of 22 that is too damped to count as a plasmon. The lowest zero that is sharp, or has little loss, is the plasmon at 19.96 eV.", "Up to 8 eV, the mean ε₂ of the transitions between bands has local peaks of 23 at 1.2 eV and 9.5 at 6.7 eV. It is already over 1 at 0.3 eV, the lowest energy that is looked at, so no onset is given. A clear window, in which it stays under 1 just above the plasmon, is looked for only where the plasmon lies under 5 eV.", "Between 0.5 and 5 eV, a small sphere of it in water absorbs with its most prominent peak at 4.68 eV, where its cross-section for each volume is 58 μm² per μm³ and ε is 0.42 + 5.9i. The sphere's plasmon needs ε₁ near −3.5 and a small ε₂.", "From 2.60 eV to 2.87 eV, ε₁ is negative for one polarisation and positive for another, and that is the widest of several such stretches. But to count as hyperbolic it has to be larger in size than ε₂ in both, and no such range is 0.05 eV wide. Within that stretch it comes nearest at 2.72 eV, where ε is 2.0 + 13i along a, 1.9 + 13i along b and −0.91 + 13i along c."]}, "run_times": {"this_property": ["r²SCAN single point with independent-particle optics (12 atoms, 432 k-points, 141 bands, k·p interpolation between the k-points): 2.1 min on 4 vCPUs (AMD EPYC)."]}}